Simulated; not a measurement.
{"formula": "Cs3Bi2Br9", "space_group": "P-3m1", "property": "the band gap in LAK, TASK, mTASK or HLE17, semilocal stand-ins for a hybrid", "method": {"name": "a meta-GGA made for gaps, starting from the crystal as relaxed in r²SCAN+rVV10", "program": "VASP 6.6.1", "settings": {"functional": "TASK"}, "run_in": "TASK", "in_general": "Each meta-GGA is self-consistent on the ground state's structure and magnetic order, without spin–orbit coupling. Against measured gaps, our mean signed errors for s–p semiconductors and for insulators over 4.5 eV were: TASK +0.1 and −0.5 eV, mTASK +0.4 and +0.5, LAK −0.2 and −2.4, HLE17 −0.3 and −1.7, and r²SCAN −0.6 and −2.5. All were low for oxides with empty d shells, and TASK averaged −0.7 in oxides and fluorides. VASP gives the levels, and our own scripts find the band edges. Any check in GPAW calls Libxc through a wrapper of our own for LAK and HLE17, and makes some of its PAW files afresh.", "caveats": ["With Tl, Pb or Bi, TASK's gaps lay 0.9 eV over the measured ones on average in our 15 tests, partly for want of spin–orbit coupling."]}, "notes": ["With Tl, Pb or Bi, TASK's gaps lay 0.9 eV over the measured ones on average in our 15 tests, partly for want of spin–orbit coupling."], "structure": {"cell": {"a": 7.896, "c": 9.798}, "sites": [["Cs", "1a", 0, 0, 0], ["Cs", "2d", "1/3", "2/3", 0.336], ["Bi", "2d", "1/3", "2/3", 0.8068], ["Br", "3e", 0.5, 0, 0], ["Br", "6i", 0.1638, 0.8362, 0.6593]], "relaxed_in": "r²SCAN+rVV10", "starting_structure": "a measured one from the Crystallography Open Database"}, "values": {"band_gap_in_TASK_in_eV": 3.51, "excess_of_the_least_direct_gap_over_the_band_gap_in_TASK_in_eV": 0}, "notes_on_the_results": {"notes": ["Band gap in TASK, by VASP, on the structure that r²SCAN+rVV10 gave: 3.51 eV, direct, at Γ.", "Band gap in r²SCAN+rVV10 itself, by our DFT code in the ground state: 2.76 eV, indirect, from a point near k = (0.11, 0.11, 0) to Γ. Here k is in the reciprocal axes of the conventional cell."]}, "run_times": {"this_calculation": ["VASP, TASK ground state and band-edge search (14 atoms, 18 k-points): 6.7 min on 16 vCPUs (AMD EPYC)."]}}